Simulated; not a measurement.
{"formula": "In3AsSe6", "space_group": "P-1", "property": "large polarons", "method": {"name": "r²SCAN+rVV10, by Fröhlich's model and Feynman's solution of it, from the band masses, the Born charges and the vibrations at Γ, with the response to a field in r²SCAN", "program": "dft", "known_error": "In our tests on six simple semiconductors and halides, the electrons' coupling lay within 20% of the value that follows from measurements in five (listed by Devreese, arXiv:cond-mat/0004497) and was half of it in CuCl (whose measured phonon we took from memory), and holes, edges of d or f bands and compounds of Pb, Bi or Po weren't tested."}, "notes": ["Spin–orbit coupling is left out. Where an edge is made of the levels of In or As or Se, other than s levels, it can change that carrier's mass severalfold, and the other values change with the mass.", "Masses are in electron masses, at the polar phonons' energy from each band edge, and α is the Fröhlich coupling. The model leaves out short-range forces, which can trap a carrier whatever its α.", "Here k is in the reciprocal vectors of the cell that is given."], "caution": "Some of these results are doubtful; see the notes after them.", "values": {"electron_frohlich_coupling": 0.763, "electron_polaron_binding_meV": 16, "electron_polaron_mass_m_e": 0.33, "hole_frohlich_coupling": 1.24, "hole_polaron_binding_meV": 27, "hole_polaron_mass_m_e": 0.85, "mean_longitudinal_polar_phonon_meV": 21}, "structure": {"cell": {"a": 4.043, "b": 11.41, "c": 12.851, "alpha": 108.5, "beta": 92.4, "gamma": 102.27}, "sites": [["In", "2i", 0.0411, 0.1721, 0.1185], ["In", "2i", 0.2369, 0.6769, 0.2775], ["In", "2i", 0.347, 0.6409, 0.6429], ["As", "2i", 0.1261, 0.0899, 0.7663], ["Se", "2i", 0.0459, 0.192, 0.3383], ["Se", "2i", 0.2651, 0.5461, 0.4054], ["Se", "2i", 0.2572, 0.9506, 0.0939], ["Se", "2i", 0.2898, 0.3358, 0.8579], ["Se", "2i", 0.2704, 0.9144, 0.3806], ["Se", "2i", 0.3694, 0.6657, 0.8599]], "relaxed_in": "r²SCAN+rVV10", "starting_structure": "a calculated one from the Alexandria database"}, "ground_state": {"method": "r²SCAN+rVV10", "program": "dft", "energy_above_hull_meV_per_atom": 35, "magnetic_order": "none"}, "notes_on_the_results": {"notes": ["ε∞ is 8.67 and ε₀ is 16.4, and 1/ε∞ − 1/ε₀, as a mean over directions, is 0.0542. The longitudinal polar modes that screen most lie between 9 and 30 meV. One mean stands for them only roughly.", "Electrons, at a point near k = (0, −0.13, 0.03): the conductivity mass is 0.29, and α uses ⟨√m⟩² = 0.29. Summed over the polar modes, α is 0.76, and with a mean phonon of 21 meV the length √(ħ/2mω) is 24.6 Å. The polaron is bound by 16.4 meV, and its mass is 0.33.", "Holes, at a point near k = (0.24, −0.58, 0.15): the conductivity mass is 0.63, and α uses ⟨√m⟩² = 0.79. Summed over the polar modes, α is 1.24, and with a mean phonon of 22 meV the length √(ħ/2mω) is 14.9 Å. The polaron is bound by 27.1 meV, and its mass is 0.85. With the band's anisotropy, the coupling is taken to add to the polaron's mass as α = 1.62 would in a round band. By direction and band, the masses run from about 0.35 to 5.0 or more, so one mass stands for them only roughly.", "The lowest vibration at Γ, at 19 cm⁻¹, is too near zero to tell whether the crystal would distort.", "With so narrow a calculated gap, ε∞ and a light band's mass can be far off, and the polarons' values with them.", "The remaining notes are on the crystal's structure and ground state.", "The crystal's relaxation moved far from the starting structure.", "The crystal's strongest bonds, judged by their lengths, formed layers before its relaxation, and now form a three-dimensional network.", "At its size, the gap in r²SCAN+rVV10 is typically 20 to 40% too narrow, by our tests, and can be under half the real one."]}, "run_times": {"this_property": ["r²SCAN+rVV10 finite-difference Γ-point phonons with their ground state (20 atoms, 32 k-points): 8.1 min on 16 vCPUs (AMD EPYC).", "r²SCAN DFPT permittivity and Born charges with their ground state (20 atoms, 32 k-points, further k-points of its own for the field's response): 2.3 min on 16 vCPUs (AMD EPYC).", "r²SCAN+rVV10 single point with band energies, 7 runs (20 atoms, 20 k-points): from 10 s (bands at 1 k-point) to 88 s (bands at 393 k-points) on 16 vCPUs (AMD EPYC), summing to 3.6 min.", "Together these used 3.7 vCPU-hours."]}}